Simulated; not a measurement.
{"series": "Core levels after adsorption of NH3 on the bare nonpolar faces of hexagonal semiconductors", "what_changes": "the compound", "about": "These values are gathered from the members' own records, and the series may have further members that aren't given here. A pair of members is compared in the methods that have both. The methods disagree on it if two put it in opposite orders, each by more than any stated margin, and it's otherwise too close to tell if one is within that margin. Signs are counted likewise. A percentage is null where the mean size is within the margin. Agreement between methods doesn't show that they're right.", "quantities": [{"quantity": "N 1s binding energy from the clean face's vacuum level, in eV", "methods_and_checks": ["Plane-wave PAW DFT in VASP 6.6.1, as the difference of total energies with and without a core hole, corrected on a surface for the hole's periodic images. Each functional takes the same structure, which r²SCAN+rVV10 in our DFT code relaxed, mostly from a learned potential's proposal. Each element's binding energies are tied to one measured line, so the functionals' agreement on their size shows little, and it's their changes between members that test them. The runs have a frozen core, and on our test molecules r²SCAN's 2p shifts of Al, Si, P and S were on average 6 to 7% larger than all-electron PySCF's, by up to 0.6 eV, and some metals' were off by as large a share or more. A small shift whose initial- and final-state parts nearly cancel can be off by a larger one. A member with unlike atoms of an element gives the sort that its note names. Unless the quantity names an element, that atom can be of another element from one member to the next, as the one that binds comes first. Outside metals each face has its own zero, its vacuum level, so a change of binding energy between faces includes that of their potentials, and spectra wouldn't show it as it stands. Members can differ in their site and coverage, and their own records have the known errors."], "members": [{"member": "bare AlN(10-10)", "note": "1s of N in NH3, bonded to 3 H, and to Al of the surface; its sort is unchecked against measurements", "r²SCAN": 405.73, "HSE06": 405.75, "PBEsol": 405.66}, {"member": "bare GaN(10-10)", "note": "1s of N in NH3, bonded to 3 H, and to Ga of the surface; its sort is unchecked against measurements", "r²SCAN": 405.7, "HSE06": 405.73, "PBEsol": 405.64}], "agreement": {"margin": 0.1, "all methods": {"on_each_member's_sign": {"agree": 2, "disagree": 0}, "on_each_pair's_order": {"agree": 0, "disagree": 0, "too_close_to_tell": 1}}, "HSE06 against r²SCAN": {"on_each_member's_sign": {"agree": 2, "disagree": 0}, "on_each_pair's_order": {"agree": 0, "disagree": 0, "too_close_to_tell": 1}, "mean_difference": 0.025, "mean_absolute_difference_as_percent_of_the_mean_size": 0.0, "mean_absolute_difference_in_changes_between_members_as_percent_of_their_mean_size": null}, "PBEsol against r²SCAN": {"on_each_member's_sign": {"agree": 2, "disagree": 0}, "on_each_pair's_order": {"agree": 0, "disagree": 0, "too_close_to_tell": 1}, "mean_difference": -0.065, "mean_absolute_difference_as_percent_of_the_mean_size": 0.0, "mean_absolute_difference_in_changes_between_members_as_percent_of_their_mean_size": null}}}, {"quantity": "shift from free NH3's N bonded to 3 H, in eV", "methods_and_checks": ["Plane-wave PAW DFT in VASP 6.6.1, as the difference of total energies with and without a core hole, corrected on a surface for the hole's periodic images. Each functional takes the same structure, which r²SCAN+rVV10 in our DFT code relaxed, mostly from a learned potential's proposal. Each element's binding energies are tied to one measured line, so the functionals' agreement on their size shows little, and it's their changes between members that test them. The runs have a frozen core, and on our test molecules r²SCAN's 2p shifts of Al, Si, P and S were on average 6 to 7% larger than all-electron PySCF's, by up to 0.6 eV, and some metals' were off by as large a share or more. A small shift whose initial- and final-state parts nearly cancel can be off by a larger one. A member with unlike atoms of an element gives the sort that its note names. Unless the quantity names an element, that atom can be of another element from one member to the next, as the one that binds comes first. Outside metals each face has its own zero, its vacuum level, so a change of binding energy between faces includes that of their potentials, and spectra wouldn't show it as it stands. Members can differ in their site and coverage, and their own records have the known errors."], "members": [{"member": "bare AlN(10-10)", "note": "1s of N in NH3, bonded to 3 H, and to Al of the surface; counted from free NH3's N bonded to 3 H; its sort is unchecked against measurements", "r²SCAN": 0.21, "HSE06": 0.23, "PBEsol": 0.14}, {"member": "bare GaN(10-10)", "note": "1s of N in NH3, bonded to 3 H, and to Ga of the surface; counted from free NH3's N bonded to 3 H; its sort is unchecked against measurements", "r²SCAN": 0.18, "HSE06": 0.21, "PBEsol": 0.12}], "agreement": {"margin": 0.1, "all methods": {"on_each_member's_sign": {"agree": 2, "disagree": 0}, "on_each_pair's_order": {"agree": 0, "disagree": 0, "too_close_to_tell": 1}}, "HSE06 against r²SCAN": {"on_each_member's_sign": {"agree": 2, "disagree": 0}, "on_each_pair's_order": {"agree": 0, "disagree": 0, "too_close_to_tell": 1}, "mean_difference": 0.025, "mean_absolute_difference_as_percent_of_the_mean_size": 12.8, "mean_absolute_difference_in_changes_between_members_as_percent_of_their_mean_size": null}, "PBEsol against r²SCAN": {"on_each_member's_sign": {"agree": 2, "disagree": 0}, "on_each_pair's_order": {"agree": 0, "disagree": 0, "too_close_to_tell": 1}, "mean_difference": -0.065, "mean_absolute_difference_as_percent_of_the_mean_size": 33.3, "mean_absolute_difference_in_changes_between_members_as_percent_of_their_mean_size": null}}}, {"quantity": "shift from the substrate's own line, of a surface atom that the species has changed, in eV", "methods_and_checks": ["Plane-wave PAW DFT in VASP 6.6.1, as the difference of total energies with and without a core hole, corrected on a surface for the hole's periodic images. Each functional takes the same structure, which r²SCAN+rVV10 in our DFT code relaxed, mostly from a learned potential's proposal. Each element's binding energies are tied to one measured line, so the functionals' agreement on their size shows little, and it's their changes between members that test them. The runs have a frozen core, and on our test molecules r²SCAN's 2p shifts of Al, Si, P and S were on average 6 to 7% larger than all-electron PySCF's, by up to 0.6 eV, and some metals' were off by as large a share or more. A small shift whose initial- and final-state parts nearly cancel can be off by a larger one. A member with unlike atoms of an element gives the sort that its note names. Unless the quantity names an element, that atom can be of another element from one member to the next, as the one that binds comes first. Outside metals each face has its own zero, its vacuum level, so a change of binding energy between faces includes that of their potentials, and spectra wouldn't show it as it stands. Members can differ in their site and coverage, and their own records have the known errors."], "members": [{"member": "bare AlN(10-10)", "note": "2p3/2 of surface Al bonded to 3 N, and to N of the species; its sort is unchecked against measurements", "r²SCAN": 0.41, "HSE06": 0.44, "PBEsol": 0.4}, {"member": "bare GaN(10-10)", "note": "2p3/2 of surface Ga bonded to 3 N, and to N of the species; its sort is unchecked against measurements", "r²SCAN": 0.36, "HSE06": 0.4, "PBEsol": 0.35}], "agreement": {"margin": 0.1, "all methods": {"on_each_member's_sign": {"agree": 2, "disagree": 0}, "on_each_pair's_order": {"agree": 0, "disagree": 0, "too_close_to_tell": 1}}, "HSE06 against r²SCAN": {"on_each_member's_sign": {"agree": 2, "disagree": 0}, "on_each_pair's_order": {"agree": 0, "disagree": 0, "too_close_to_tell": 1}, "mean_difference": 0.035, "mean_absolute_difference_as_percent_of_the_mean_size": 9.1, "mean_absolute_difference_in_changes_between_members_as_percent_of_their_mean_size": null}, "PBEsol against r²SCAN": {"on_each_member's_sign": {"agree": 2, "disagree": 0}, "on_each_pair's_order": {"agree": 0, "disagree": 0, "too_close_to_tell": 1}, "mean_difference": -0.01, "mean_absolute_difference_as_percent_of_the_mean_size": 2.6, "mean_absolute_difference_in_changes_between_members_as_percent_of_their_mean_size": null}}}]}